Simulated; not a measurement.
{"material": "amorphous Si₄₄Se₅₆", "family": "infrared chalcogenide glasses", "design": {"base": "Se", "second": "Si", "second_percent": 44, "third": null, "third_percent": 0, "fourth": null, "fourth_percent": 0}, "nominal_atomic_percent": {"Se": 56.0, "Si": 44.0}, "method": "One cell of this glass, which learned potentials quenched from the melt and DFT then relaxed. One cell's values scatter about the glass's. The melts were cooled under a load, which was chosen to bring six trial glasses near their measured densities. So fast a quench leaves more disorder than a real glass has, and the composition may really crystallise or unmix. VASP then calculated the cells in r²SCAN+rVV10 at one k-point, without spin. A cell counts as relaxed if no force is over 0.15 eV/Å. A learned potential proposes how the ions follow a strain or a field, and directions in which it slides are pinned. That can leave one cell's modulus a fifth too high. The moduli are Voigt's averages, an upper bound. Neighbours are counted within 0.4 Å of the sum of their covalent radii but not across four-membered rings, and their means are over the atoms. The mean bond length averages each kind of bond's median. The formation energy is from the elements' crystals and molecules, whose runs had their own cutoff and k-meshes, with no correction. The electrons' responses are plain r²SCAN's. The spectrum is of independent electrons on a finer mesh, with the empty bands raised by HSE06's shift. Tauc's line is fitted where α is 100,000 to 400,000 per cm. The index is at 1550 nm, from that spectrum alone. The index leaves out the defects' absorption, below the Tauc gap or under 0.25 eV in r²SCAN. A nearly gapless cell's index can be a fifth from the others'.", "check_against_measurements": {"summary": "Against measurements on chalcogenide films and glasses, this method's mean error, and its root-mean-square error in a change, were: density 3% low and 4% (32 cases, and 1 with no value); Young's modulus 14% low and 20% (32 cases); index 7% high and 11% (18 cases); dielectric constant κ 4% high and 24% (8 cases, and 2 with no value); Tauc gap 22% low and 29% (27 cases). Over amorphous materials of all sorts, they were 1% high and 2% for 50 bond lengths, and 1% high and 13% for 53 coordination numbers. Between like materials the Tauc gap did no better than predicting no change. There were too few cases to judge dielectric constant κ. No formation energy or thermal conductivity was compared.", "properties": {"density": {"bar": "met", "least_change_taken_as_resolved": "10%"}, "Young's modulus": {"bar": "missed, with an error in a change of 20%, against a bar of 13% and 44% for predicting no change", "least_change_taken_as_resolved": "22%"}, "refractive index": {"bar": "missed, with an error in a change of 11%, against a bar of 3.5% and 22% for predicting no change", "least_change_taken_as_resolved": "13%"}, "mean bond length": {"bar": "missed, with an error in a change of 2.7% among films, against a bar of 2% and 22% for predicting no change", "least_change_taken_as_resolved": "4%"}, "mean coordination number": {"bar": "missed, with an error in a change of 13% (15% among films), against a bar of 10% and 69% for predicting no change", "least_change_taken_as_resolved": "17%"}}, "failed": {"Tauc gap, between like materials": "an error in a change of 29%, against a bar of 9% and 24% for predicting no change"}}, "atoms_in_the_cell": {"Se": 56, "Si": 44}, "density_g_per_cm3": 3.266, "youngs_modulus_gpa": 24.184, "mean_coordination": 2.88, "mean_bond_length_angstrom": 2.307, "formation_energy_ev_per_atom": -0.293, "bulk_modulus_gpa": 15.688, "shear_modulus_gpa": 9.728, "failures": [], "structure_from_the_learned_potential": {"cubic_cell_side_angstrom": 14.255, "positions_angstrom": {"Se": [[2.671, 8.222, 3.738], [14.188, 10.246, 5.159], [0.725, 3.467, 2.027], [7.348, 4.17, 1.227], [4.091, 12.706, 8.236], [4.318, 12.944, 13.818], [1.353, 4.367, 11.099], [1.27, 11.631, 13.533], [8.173, 4.527, 8.477], [13.119, 3.949, 7.909], [8.262, 8.114, 13.09], [5.298, 2.111, 12.991], [7.388, 12.058, 7.909], [3.301, 7.574, 12.087], [13.841, 9.343, 1.704], [1.807, 1.424, 13.29], [12.642, 3.151, 13.342], [2.437, 1.881, 8.384], [7.427, 1.705, 3.837], [5.683, 2.818, 6.631], [7.788, 0.209, 0.644], [3.42, 4.974, 0.134], [0.105, 6.435, 13.651], [12.885, 5.014, 4.4], [9.354, 9.539, 5.495], [2.811, 1.042, 3.468], [5.749, 7.501, 1.309], [10.913, 8.028, 9.028], [4.292, 5.464, 8.557], [7.223, 12.184, 4.11], [2.165, 4.754, 5.89], [0.136, 7.68, 9.545], [5.73, 8.386, 5.723], [6.864, 10.963, 1.005], [9.495, 2.166, 11.228], [6.628, 4.792, 11.564], [13.961, 1.792, 5.228], [6.419, 1.347, 9.775], [10.042, 9.909, 2.046], [8.505, 6.519, 3.805], [5.569, 10.391, 11.534], [3.256, 9.207, 9.024], [6.919, 7.981, 9.318], [11.5, 1.802, 2.357], [12.376, 0.58, 8.749], [12.123, 14.168, 13.101], [0.794, 13.453, 6.58], [10.258, 2.03, 5.947], [11.76, 11.235, 7.673], [11.982, 8.59, 12.579], [13.602, 12.984, 2.151], [2.459, 11.684, 2.632], [10.882, 12.813, 4.233], [0.948, 12.232, 9.896], [11.836, 5.265, 10.972], [5.077, 4.893, 3.83]], "Si": [[12.683, 10.495, 11.478], [11.219, 10.213, 9.654], [1.192, 9.901, 3.27], [10.813, 13.257, 8.063], [12.889, 0.485, 0.933], [2.874, 0.008, 7.059], [5.531, 0.489, 0.326], [7.604, 8.531, 4.383], [8.155, 0.314, 10.867], [6.701, 5.877, 2.582], [7.573, 9.238, 11.177], [9.932, 13.968, 6.002], [0.734, 10.644, 11.527], [8.764, 10.018, 0.108], [3.461, 11.717, 4.716], [12.249, 2.022, 7.028], [1.632, 11.358, 6.198], [6.07, 0.83, 5.474], [13.622, 11.333, 0.55], [8.913, 12.864, 9.428], [6.181, 9.289, 2.631], [0.027, 4.016, 5.956], [4.465, 9.626, 4.202], [8.005, 13.342, 12.913], [4.33, 1.732, 1.886], [0.07, 2.158, 0.269], [3.472, 2.706, 14.215], [6.483, 5.706, 9.488], [6.156, 11.864, 13.13], [7.693, 3.198, 10.277], [9.302, 11.182, 3.927], [2.075, 5.78, 12.736], [7.64, 13.411, 6.074], [2.347, 11.193, 8.415], [11.918, 11.872, 13.221], [1.813, 8.701, 10.741], [3.654, 3.537, 7.372], [9.233, 10.901, 10.696], [5.988, 3.119, 2.742], [4.009, 14.07, 5.003], [9.609, 11.624, 12.911], [12.369, 7.435, 10.644], [13.671, 4.805, 12.231], [13.17, 3.016, 3.308]]}}, "structure_relaxed_by_dft": {"cubic_cell_side_angstrom": 14.222, "positions_angstrom": {"Se": [[2.769, 8.258, 3.725], [14.203, 10.191, 5.204], [0.615, 3.368, 1.969], [7.375, 4.169, 1.219], [4.101, 12.709, 8.269], [4.366, 12.75, 14.066], [1.379, 4.29, 11.028], [1.222, 11.589, 13.498], [8.106, 4.503, 8.588], [13.225, 4.061, 7.875], [7.966, 7.803, 12.582], [5.295, 1.925, 12.956], [7.466, 12.034, 7.965], [3.289, 7.503, 12.062], [13.849, 9.293, 1.73], [1.804, 1.289, 13.307], [12.604, 3.01, 13.114], [2.389, 1.924, 8.283], [7.47, 1.756, 3.875], [5.677, 2.837, 6.654], [7.832, 0.076, 0.732], [3.375, 4.857, 0.141], [0.067, 6.326, 13.567], [12.817, 5.002, 4.315], [9.526, 9.641, 5.267], [2.855, 1.088, 3.499], [5.699, 7.486, 1.291], [10.967, 8.049, 8.838], [4.24, 5.569, 8.222], [7.394, 12.341, 4.2], [2.171, 4.674, 5.66], [0.177, 7.625, 9.483], [5.874, 8.496, 5.641], [7.16, 10.728, 0.914], [9.21, 2.199, 11.467], [6.15, 4.69, 11.417], [13.775, 1.77, 5.205], [6.403, 1.18, 9.714], [10.321, 11.211, 1.92], [8.582, 6.635, 3.677], [5.471, 10.433, 11.445], [3.267, 9.194, 9.03], [6.705, 7.958, 9.019], [11.322, 1.827, 2.269], [12.41, 0.725, 8.89], [11.862, 14.004, 13.1], [0.804, 13.423, 6.569], [10.134, 2.27, 6.247], [11.738, 11.368, 7.722], [11.881, 8.445, 12.476], [13.577, 12.979, 2.152], [2.406, 11.75, 2.679], [11.071, 13.14, 4.685], [0.898, 12.159, 9.876], [11.791, 5.214, 10.829], [5.167, 4.934, 3.874]], "Si": [[12.599, 10.405, 11.491], [11.181, 10.206, 9.617], [1.224, 9.897, 3.283], [10.805, 13.37, 8.287], [12.722, 0.428, 0.921], [2.876, 0.02, 7.05], [5.592, 0.379, 0.414], [7.724, 8.68, 4.23], [8.074, 0.229, 11.012], [6.743, 5.916, 2.549], [7.394, 9.154, 10.924], [9.888, 14.183, 6.3], [0.68, 10.578, 11.519], [8.957, 9.243, 0.056], [3.506, 11.71, 4.709], [12.203, 2.151, 7.143], [1.679, 11.33, 6.205], [6.084, 0.871, 5.494], [13.547, 11.284, 0.582], [8.922, 12.811, 9.582], [6.233, 9.333, 2.494], [0.021, 3.985, 5.84], [4.575, 9.676, 4.145], [8.013, 13.092, 12.996], [4.393, 1.723, 1.92], [14.209, 2.049, 0.205], [3.485, 2.586, 14.179], [6.316, 5.705, 9.379], [6.154, 11.659, 13.214], [7.466, 3.133, 10.312], [9.581, 11.541, 3.929], [2.064, 5.695, 12.687], [7.651, 13.466, 6.191], [2.363, 11.176, 8.424], [11.755, 11.709, 13.263], [1.808, 8.661, 10.718], [3.605, 3.562, 7.234], [9.17, 10.762, 10.687], [6.031, 3.15, 2.764], [4.042, 14.06, 5.016], [9.491, 11.206, 12.986], [12.343, 7.384, 10.506], [13.625, 4.726, 12.099], [13.006, 2.973, 3.254]]}}, "run_times": ["melt and quench on a learned NEP in LAMMPS, and an anneal on PET-MAD-S 1.6, 6 runs (100 atoms): 1,025 to 1,618 s each on 4 vCPUs (AMD EPYC).", "r²SCAN+rVV10 relaxation in VASP, 6 runs (100 atoms): 520 to 2,048 s each on 16 vCPUs (AMD EPYC, Intel Xeon).", "r²SCAN response to a field in VASP, 4 runs (100 atoms): 1,579 to 2,584 s each on 16 vCPUs (AMD EPYC, Intel Xeon).", "r²SCAN+rVV10 force constants in VASP, 4 runs (100 atoms): 513 to 902 s each on 16 vCPUs (AMD EPYC, Intel Xeon).", "r²SCAN+rVV10 elastic constants in VASP, 6 runs (100 atoms): 1,045 to 1,796 s each on 16 vCPUs (AMD EPYC, Intel Xeon).", "HSE06 levels in VASP, 4 runs (100 atoms): 82 to 238 s each on 16 vCPUs (AMD EPYC, Intel Xeon).", "r²SCAN optical spectrum in VASP, 4 runs (100 atoms): 443 to 926 s each on 16 vCPUs (AMD EPYC, Intel Xeon)."]}